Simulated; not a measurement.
{"formula": "Na2PtSe2", "space_group": "Cmc2_1", "property": "Bader charges", "method": {"name": "r²SCAN, with Bader's analysis of the density", "program": "our DFT code", "known_error": "In our tests on over 100 crystals, our DFT code's and VASP's mean charges of an element differed by 0.01 e in the median, and by about 0.3 e at most, in perchlorates, where our DFT code's match a calculation with all the electrons."}, "notes": ["A Bader charge is not an oxidation state: in a salt it's usually smaller, and in an alloy it also counts how the atoms share the space.", "Our own script averages the atoms' charges, and gives any maximum of the density on a bond between two like atoms of a non-metal or metalloid to those atoms.", "The values leave out spin–orbit coupling.", "The remaining notes are on the crystal's structure and ground state.", "The gap in r²SCAN is typically 20 to 30% too narrow, by our tests."], "structure": {"cell": {"a": 3.709, "b": 10.748, "c": 11.309}, "sites": [["Na", "4a", 0, 0.0618, 0], ["Na", "4a", 0, 0.3253, 0.2287], ["Pt", "4a", 0, 0.3632, 0.882], ["Se", "4a", 0, 0.0511, 0.2611], ["Se", "4a", 0, 0.2225, 0.503]], "relaxed_in": "r²SCAN", "starting_structure": "a calculated one from the Materials Project"}, "values": {"mean_charges_e": {"Na": 0.85, "Pt": -0.21, "Se": -0.75}, "mean_basin_volumes_Å3": {"Na": 9.8, "Pt": 26.4, "Se": 33.4}}, "ground_state": {"method": "r²SCAN", "program": "our DFT code", "energy_above_hull_meV_per_atom": 0, "magnetic_order": "none"}, "notes_on_the_results": {"notes": ["The remaining notes are on the crystal's structure and ground state.", "An estimate puts this formula's other structure higher. It rests on a stored DFT result in our DFT code's r²SCAN+rVV10, shifted by a fit to the scale of our DFT code's r²SCAN. Only the shift depends on a structure that a learned potential relaxed."]}, "run_times": {"this_property": ["Our DFT code, r²SCAN single point with Bader charges (10 atoms, 180 k-points): 18 s on 4 vCPUs (AMD EPYC)."]}}